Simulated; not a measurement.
{"formula": "B2O3", "space_group": "Cmc2_1", "property": "Bader charges", "method": {"name": "r²SCAN, with Bader's analysis of the density", "program": "our DFT code", "known_error": "In our tests on over 100 crystals, our DFT code's and VASP's mean charges of an element differed by 0.01 e in the median, and by about 0.3 e at most, in perchlorates, where our DFT code's match a calculation with all the electrons."}, "notes": ["A Bader charge is not an oxidation state: in a salt it's usually smaller, and in an alloy it also counts how the atoms share the space.", "Our own script averages the atoms' charges, and gives any maximum of the density on a bond between two like atoms of a non-metal or metalloid to those atoms.", "The remaining notes are on the crystal's structure and ground state.", "The measured crystal that matches it was made under high pressure, and may be only metastable at normal pressure.", "A real form can lie above another if it is made at high pressure or temperature. DFT can also misrank two forms, as r²SCAN puts rutile above anatase, and hcp Co above bcc.", "The gap in r²SCAN is typically 20 to 30% too narrow, by our tests."], "caution": "The crystal's structure or ground state is in some doubt; see the notes after the results.", "structure": {"cell": {"a": 7.809, "b": 4.617, "c": 4.132}, "sites": [["B", "8b", 0.1651, 0.1591, 0], ["O", "4a", 0, 0.2453, 0.9325], ["O", "8b", 0.2091, 0.1304, 0.3505]], "relaxed_in": "r²SCAN", "starting_structure": "a measured one from the Crystallography Open Database"}, "values": {"mean_charges_e": {"B": 2.45, "O": -1.63}, "mean_basin_volumes_Å3": {"B": 1.1, "O": 11.7}}, "ground_state": {"method": "r²SCAN", "program": "our DFT code", "energy_above_hull_meV_per_atom": 11, "magnetic_order": "none"}, "notes_on_the_results": {"notes": ["The remaining notes are on the crystal's structure and ground state.", "The crystal lies 11 meV per atom above another structure of this formula, a measured one (COD 1510796) in space group P3_121."]}, "run_times": {"this_property": ["Our DFT code, r²SCAN single point with Bader charges (10 atoms, 504 k-points): 17 s on 4 vCPUs (AMD EPYC)."]}}